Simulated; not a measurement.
{"formula": "K3Tl3SnO8", "space_group": "R-3m", "property": "relaxed structure and formation energy", "method": {"name": "r²SCAN", "program": "our DFT code", "known_error": "On oxides and halides in our tests, it missed measured formation enthalpies by 0.07 eV per atom and volumes by 1% on average. Its competing phases and elements may have used any of our builds. Put on one zero, their energies agreed within 0.13 meV per atom in nine of ten, but about one magnetic run in fifty ended in another state."}, "notes": ["A learned potential took the relaxation's first steps, and DFT finished it. No distortion of lower symmetry was looked for, except any that an order of spins or orbitals brings, so the crystal may be unstable against one.", "The values with spin–orbit coupling rest on a further run, with no atom moved. All the others leave it out. In our tests on six compounds, our DFT code and VASP differed by 0.01 eV per atom on average in the coupling's effect on the formation energy.", "The hull is built from a list of measured and predicted phases of these elements, in the same method. Most of those were relaxed by a learned potential and then loosely by DFT, which in a few left the potential's cell as it was.", "Without spin–orbit coupling, which lowers free atoms of Tl, Pb, Bi and Po, the cohesive energy is too high.", "A label such as O1 counts that element's sites, in the structure's order.", "The formation energy is relative to bcc K, hcp Tl, grey Sn and O₂ molecules.", "Our list of phases has no other structure of this formula, so none was compared.", "The gap of an oxide of Zn, Cd, In or tetravalent Sn in r²SCAN is often half the real one."], "structure": {"cell": {"a": 6.73, "c": 18.758}, "sites": [["K", "9d", 0.5, 0, 0.5], ["Tl", "9e", 0.5, 0, 0], ["Sn", "3a", 0, 0, 0], ["O", "6c", 0, 0, 0.2702], ["O", "18h", 0.1523, 0.8477, 0.0604]], "relaxed_in": "r²SCAN", "before_relaxation": {"source": "a calculated one from the Alexandria database", "space_group": "R-3m", "cell": {"a": 6.831, "c": 19.002}, "sites": [["K", "9d", 0.5, 0, 0.5], ["Tl", "9e", 0.5, 0, 0], ["Sn", "3a", 0, 0, 0], ["O", "6c", 0, 0, 0.27], ["O", "18h", 0.1523, 0.8477, 0.0607]]}}, "values": {"formation_energy_eV_per_atom": -1.324, "energy_above_hull_meV_per_atom": 1, "cohesive_energy_eV_per_atom": 3.64, "band_gap_eV": 1.45, "gap_is_direct": false, "least_direct_gap_eV": 1.56, "density_g_per_cm3": 6.62, "volume_Å3_per_atom": 16.35, "magnetic_order": "none", "formation_energy_with_spin_orbit_eV_per_atom": -1.303, "band_gap_with_spin_orbit_eV": 1.45, "least_direct_gap_with_spin_orbit_eV": 1.56, "dimensions_of_bonding": 3, "is_polar": false, "nearest_neighbours_Å": {"Sn–O": 2.11, "Tl–O": 2.27, "K–O": 2.73}, "neighbours": {"K": "6 O (4 at 2.73 and 2 at 2.75 Å)", "Tl": "6 O (2 at 2.27 and 4 at 2.33 Å) [TlO₆ octahedron, angles 76 to 104°]", "Sn": "6 O at 2.11 Å [SnO₆ octahedron, angles 86 to 94°]", "O1": "3 Tl at 2.27 Å and 3 K at 2.75 Å", "O2": "1 Sn at 2.11 Å, 2 Tl at 2.33 Å and 2 K at 2.73 Å"}, "shortest_distances_of_other_pairs_Å": {"K–K": 3.37, "Tl–Tl": 3.37, "Tl–Sn": 3.37, "K–Tl": 3.68, "K–Sn": 3.68}, "lowest_mixture_of_other_formulas": [{"formula": "KTlO2", "space_group": "R-3m", "share_of_atoms": 0.626, "formation_energy_eV_per_atom": -1.182, "structure_is_from": "the Materials Project"}, {"formula": "K2Sn3O7", "space_group": "Pnma", "share_of_atoms": 0.255, "formation_energy_eV_per_atom": -1.886, "structure_is_from": "the Materials Project"}, {"formula": "Tl15SnO24", "space_group": "R-3", "share_of_atoms": 0.116, "formation_energy_eV_per_atom": -0.876, "structure_is_by_analogy": true}, {"formula": "KO2", "space_group": "P2_1/c", "share_of_atoms": 0.003, "formation_energy_eV_per_atom": -0.941, "structure_is_from": "the Materials Project"}], "energy_above_that_mixture_meV_per_atom": 1}, "notes_on_the_results": {"notes": ["Through its 6 O, Tl shares edges with 4 Tl and 2 Sn. Through its 6 O, Sn shares edges with 6 Tl. That count leaves out K.", "The relaxed crystal is itself among the listed phases, one from Alexandria.", "No moments survive from a start with parallel spins.", "The band gap is indirect, from the zone-boundary point k = (0, 0, 1.5) to Γ. The least direct gap lies at Γ. Here k is in the reciprocal axes of the conventional cell."]}, "run_times": {"relaxation_and_ground_state": ["The learned potential PET-MAD, first guess at the structure, which DFT may not use (15 atoms): 12 s on 4 vCPUs (AMD EPYC).", "Our DFT code, r²SCAN single point, 3 runs (15 atoms): from 6 s (3×3×3 k-mesh) to 8 s (196 k-points) on 4 vCPUs (AMD EPYC), summing to 22 s.", "Our DFT code, r²SCAN relaxation (15 atoms, 50 k-points, 4 steps): 12 s on 4 vCPUs (AMD EPYC).", "Our DFT code, r²SCAN single point with band energies, 2 runs (15 atoms, 50 k-points): 13 s (bands at 32 k-points) and 13 s (bands at 6 k-points) on 4 vCPUs.", "Our DFT code, r²SCAN+SOC single point with band energies (15 atoms, 3×3×3 k-mesh, bands at 10 k-points): 8 s on 16 vCPUs (AMD EPYC).", "Together these used 6.9 vCPU-minutes."]}}